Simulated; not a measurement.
{"step": "Ti(N(CH3)2)2Cl2* + SiI3* → Ti(N(CH3)2)2Cl* + SiClI3*", "face": "C54-TiSi₂(131)", "about": "Part of a network of reactions for the thermal atomic layer deposition of TiSi2 on itself. The slab was cut from the crystal at rev-vdW-DF2's lattice (a = 4.805, b = 8.267, c = 8.541 Å), and is 7.5 Å thick, with its lowest 50% of atoms held and Si and Ti outermost. In rev-vdW-DF2 its surface energy is 10% above that of the lowest face that was tried, (111), at chemical potentials midway between those of the film's equilibria with its two neighbouring solids. In rev-vdW-DF2's tests of this slab with Cl, CO and an adatom, a finer k-mesh than the energies' moved an energy of adsorption by up to 0.01 eV (0.8%), a wider cell (where the site was the same) by 0.008 eV (0.5%), and more held layers by 0.01 eV (0.7%), where the percentages are of those energies' mean size. By rev-vdW-DF2's static energies this ending would take up more Si even at the film's Si-poor limit, so a lone fragment here binds to a face that would probably be partly covered. The film is taken to be this form of the crystal, though it may grow in another, or be amorphous.", "method": "Plane-wave PAW DFT in our DFT code. rev-vdW-DF2 made the structures and vibrations, from starts that learned potentials proposed, and r²SCAN+rVV10, optB88-vdW and RPBE are single points on those structures. optB88-vdW is close kin to rev-vdW-DF2, so their agreement shows little, and RPBE has no dispersion, so it binds large fragments too weakly. A star marks what is adsorbed. Each fragment is alone in its cell on a clean face, where a film that grows is crowded and rough. Energies are electronic, with no zero-point energy unless they say so. The slab is Ti40Si80, with its lowest 60 atoms held, in a cell of 1.84 nm² by 25 Å, with a dipole correction. Its k-mesh is 2×2 shifted for structures and 3×3 for energies, which are extrapolated from a Gaussian smearing of 0.2 eV. Each energy had a search for lower electronic states. rev-vdW-DF2's also tested for a magnet, and the other methods have spin only where it found one. Wavenumbers are with the slab held still, so by the reduced mass the stretch of a bond to one of its atoms is too low, by up to about half where that atom is much the lighter. Reactants and products are each at their lowest found, and apart, from runs that aren't among those timed here. For a metal complex that any cycle doses, a whole silane, H2, O2, O3 and N2O, that is only among the forms in which it lands from the gas. Atoms count as bonded within 1.22 times the sum of their covalent radii plus 0.1 Å, and hollows of different stacking aren't told apart.", "search": "The learned potential PET-MAD began 18 scans and 40 guesses with the bonds half made, and refined the lowest, which it also tried at 24 other places. Another learned potential climbed from 32 copies of the lowest tops. DFT tried 2 of the lowest paths, and a lower one may exist. Moves between sites and conformers are taken to be faster than the step. One calculator jumped between all these structures, which is the likely cause of any warning on its trajectory's energy.", "known_errors": ["Against 15 barriers of small molecules on Ru, Rh, Ir and NiAl, derived from measurements (three are those of functionals that match molecular beams, one of them RPBE), the mean absolute error was 0.41 eV (46% of the mean size) in rev-vdW-DF2, 0.50 (55%) in r²SCAN+rVV10, 0.35 (39%) in optB88-vdW and 0.16 (18%) in RPBE. On average rev-vdW-DF2 put the 7 from the gas 0.56 eV (77%) too low, the 5 splittings on the surface 0.29 eV (31%) too low and the 3 recombinations 0.28 eV (22%) too high. In rev-vdW-DF2, 29 differences between them of over 0.2 eV (0.87 on average) were 58% off, and 86% had the right sign. So rev-vdW-DF2 missed our pass mark (0.2 eV and 25%, with differences under 50% off and 85% right in sign). RPBE met it. Trends between faces are barely tested. No measured case had a halogen, a precursor or a large ligand, or was on Mo or a silicide.", "In all 26 whole reactions that were checked against tabulated enthalpies (of metal halides, carbonyls and RuO₄), all four methods put the way from the gaseous precursor to the film too far uphill, by a mean 1.6 to 1.9 eV a molecule (47% to 57% of the mean size). Their spread doesn't show this error, and how it's shared among the steps is unknown.", "A random 162 steps were searched again on PET-MAD alone, about three times as hard and from another seed. In rev-vdW-DF2 its top was over 0.1 eV lower (about 14% of a typical barrier) in 24, and that much higher in 11. Only 10 of the lower ones were converged saddles that lead to the products, and those were at most 0.5 eV lower.", "As a test of the program alone, VASP made r²SCAN+rVV10 single points on the same structures for 1099 steps of smaller fragments without spin. Its barriers differed from our DFT code's by a mean 0.004 eV (0.6% of their mean size), and by at most 0.03."], "outcome": "On the lowest proposed path DFT found no saddle, and its start relaxed straight to the products. The top is no stationary point: DFT relaxed it with its reacting coordinates held where PET-MAD's path was highest, and with springs on any other bond within the adsorbate that was about to part.", "top_above_the_reactants_eV": {"rev-vdW-DF2": 1.42, "r²SCAN+rVV10": 1.6, "optB88-vdW": 1.38, "RPBE": 1.43, "range": "0.22 eV, 15% of their mean size (0.22 eV without RPBE)"}, "rates": {"about": "By transition-state theory, at kT/h over the highest in free energy of the top and the two sides, with no tunnelling, diffusion or count of equivalent paths. Where two fragments meet, a constant is per site, and is to be multiplied by both coverages. The adsorbate's atoms vibrate harmonically on a rigid slab, with imaginary modes and those under 50 cm⁻¹ raised to that, which understates the entropy of what is loosely bound.", "°C": [200, 300, 400], "forward": {"rev-vdW-DF2_zero_point_change_to_the_top_eV": -0.02, "rev-vdW-DF2_prefactor_over_the_top_at_300_°C_per_s": "1.4e+13", "log10_rate_constant_per_s": {"rev-vdW-DF2": [-1.8, 0.9, 2.7], "r²SCAN+rVV10": [-3.7, -0.7, 1.4], "optB88-vdW": [-1.4, 1.2, 3.0], "RPBE": [-2.0, 0.7, 2.6], "range": [2.3, 1.9, 1.6], "range_without_RPBE": [2.3, 1.9, 1.6]}}}, "in_rev-vdW-DF2": {"apart": {"Ti(N(CH3)2)2Cl2*": "Ti to 3 Si and 2 Ti; N to 1 Ti; C to 1 Ti; N to 1 Si; Cl to 1 Ti", "SiI3*": "I to 1 Ti (×2); Si to 1 Si and 2 Ti", "Ti(N(CH3)2)2Cl*": "Ti to 3 Si and 2 Ti; N to 1 Ti (×2)"}, "along_the_path": {"top": {"eV_against_the_top_on_the_structures_mesh": 0.0, "parting_Ti1–Cl20_Å": 3.41, "forming_Cl20–Si23_Å": 2.71, "bonded": "Ti to 3 Si and 2 Ti; N to 1 Ti; Cl to 1 Ti; Cl to 2 Ti; Si to 1 Si; I to 1 Ti (×2)"}, "after": {"eV_against_the_top_on_the_structures_mesh": -0.06, "parting_Ti1–Cl20_Å": 3.8, "forming_Cl20–Si23_Å": 2.26, "bonded": "Ti to 3 Si and 2 Ti; N to 1 Ti; Cl to 1 Ti (×2); Si to 1 Si; I to 1 Ti; I to 1 Si and 1 Ti"}}, "at_the_top": {"bonds_to_the_slab_Å": {"Ti1–Si(s)": [2.63, 2.75, 2.91], "Ti1–Ti(s)": [3.06, 3.11], "N6–Ti(s)": [2.13], "Cl20–Ti(s)": [2.45], "Cl21–Ti(s)": [2.61, 2.88], "Si23–Si(s)": [2.45], "I24–Ti(s)": [2.77], "I25–Ti(s)": [2.91]}, "own_bonds_Å": {"Ti1–N6": 2.12, "C2–N6": 1.48, "N6–C7": 1.48, "Ti1–C11": 2.61, "Ti1–N15": 1.89, "C11–N15": 1.46, "N15–C16": 1.44, "Ti1–Cl21": 2.47, "Cl20–Si23": 2.71, "I22–Si23": 2.57, "Si23–I24": 2.7, "Si23–I25": 2.75}, "bader_charge_e": -1.1, "bader_charges_e": {"Ti1": 1.61, "C2": 0.3, "N6": -1.17, "C7": 0.28, "C11": 0.29, "N15": -1.08, "C16": 0.34, "Cl20": -0.64, "Cl21": -0.68, "I22": -0.39, "Si23": 0.74, "I24": -0.4, "I25": -0.4}, "work_function_eV": {"clean": 4.37, "with_it": 4.25}, "d_band_centre_of_the_bonded_atoms_when_clean_eV": 1.07, "largest_move_of_a_slab_atom_Å": 0.28, "wavenumbers_cm-1": "16 27 34 38 50 63 66 73 76 82 88 91 95 97 110 116 125 140 148 171 184 188 193 198 211 215 225 230 269 275 311 316 330 336 339 349 432 504 555 886 890 1005 1038 1043 1064 1078 1094 1115 1145 1190 1236 1381 1385 1390 1406 1412 1417 1422 1426 1431 1437 1449 1463 2860 2872 2884 2892 2912 2916 2939 2943 2944 2994 3011 3044", "structure_Å": "Ti1 0.00 0.00 1.80; C2 -1.11 -2.61 2.83; H3 -1.19 -2.22 3.86; H4 -2.01 -2.31 2.27; H5 -1.08 -3.71 2.88; N6 0.12 -2.08 2.18; C7 1.21 -2.27 3.16; H8 0.98 -1.76 4.12; H9 1.33 -3.35 3.39; H10 2.16 -1.89 2.78; C11 -0.44 0.75 4.26; H12 -0.59 1.79 4.60; H13 -0.63 0.06 5.11; H14 0.64 0.67 4.01; N15 -1.28 0.43 3.11; C16 -2.69 0.57 3.40; H17 -2.95 1.62 3.63; H18 -3.29 0.24 2.54; H19 -2.97 -0.05 4.28; Cl20 0.61 3.33 2.22; Cl21 2.36 0.72 1.96; I22 -1.90 4.90 4.33; Si23 -0.64 5.73 2.24; I24 1.85 6.68 2.72; I25 -1.78 8.23 2.24; Si(s) 1.20 -0.21 -0.67; Si(s) -1.49 -1.02 -0.48; Si(s) -1.46 1.39 0.11; Ti(s) 1.32 2.27 0.13; Ti(s) 0.45 -2.52 0.13; Ti(s) 3.85 0.57 -0.50; Si(s) -0.56 6.12 -0.18; Ti(s) 2.01 7.07 -0.03; Ti(s) -2.62 7.83 -0.52"}}, "notes": ["SiClI3* has no energy, as it relaxed to SiCl* + 3 I*.", "Whatever has over nine atoms other than H is in a wider cell than the rest. Each energy is taken against its own cell's clean slab."], "run_times": ["a search for a fragment's poses with the learned potential PET-MAD (141 atoms): 2,223 s on 16 vCPUs (Intel Xeon).", "a search for a step's saddles with the learned potential PET-MAD (145 atoms): 3,719 s on 16 vCPUs (Intel Xeon).", "rev-vdW-DF2 search for a saddle and its ends in our DFT code, with the learned potential PET-MAD choosing the steps (145 atoms): 1,441 s on 16 vCPUs (AMD EPYC).", "rev-vdW-DF2 relaxation of a slab in our DFT code (120 atoms): 102 s on 16 vCPUs (AMD EPYC).", "rev-vdW-DF2 single point on a slab in our DFT code, with a search for lower electronic states, 3 runs (120 to 145 atoms): 82 to 904 s each on 16 vCPUs (AMD EPYC, Intel Xeon).", "r²SCAN+rVV10 single point on a slab in our DFT code, with a search for lower electronic states, 2 runs (120 to 145 atoms): 370 to 494 s each on 16 vCPUs (AMD EPYC, Intel Xeon).", "optB88-vdW single point on a slab in our DFT code, with a search for lower electronic states, 2 runs (120 to 145 atoms): 91 to 191 s each on 16 vCPUs (AMD EPYC, Intel Xeon).", "RPBE single point on a slab in our DFT code, with a search for lower electronic states, 2 runs (120 to 145 atoms): 67 to 101 s each on 16 vCPUs (AMD EPYC, Intel Xeon).", "searches for saddles and their ends with a learned potential, and not DFT (145 atoms): 38 s on one shared H100.", "rev-vdW-DF2 force constants of an adsorbate by finite differences in our DFT code, 5 runs (145 atoms): 741 to 2,844 s each on 16 vCPUs (AMD EPYC, Intel Xeon)."]}